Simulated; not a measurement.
{"formula": "Ba3O2F", "space_group": "Immm", "property": "plasma frequency and Fermi velocity", "method": {"name": "r²SCAN", "program": "The DFT code and BoltzTraP2 26.3.1", "known_error": "In our tests on 28 metals, its plasma frequencies missed the measured ones by 13% in the median and were mostly too high, most of all in the magnets Fe and FeSn, at 1.7 and 2.6 times the measured."}, "notes": ["BoltzTraP2 interpolated the bands from 711 irreducible k-points. The sums over the Fermi surface are at 300 K, without spin–orbit coupling. The plasma frequency is Drude's, unscreened. All electrons are taken to have one mean free path λ, which isn't calculated. Correlations that make electrons heavier are left out."], "values": {"plasma_frequency_eV": 3.84, "rms_fermi_velocity_1e5_m_per_s": 6.74, "resistivity_times_mean_free_path_1e-16_ohm_m2": 23.0, "lowest_plasma_frequency_eV": 3.54, "highest_plasma_frequency_eV": 4.02, "resistivity_times_mean_free_path_along_best_axis_1e-16_ohm_m2": 21.0, "resistivity_times_mean_free_path_along_worst_axis_1e-16_ohm_m2": 26.7}, "structure": {"cell": {"a": 3.891, "b": 5.548, "c": 11.762}, "sites": [["Ba", "2a", 0, 0, 0], ["Ba", "4i", 0, 0, 0.3231], ["O", "4j", 0.5, 0, 0.1675], ["F", "2d", 0.5, 0, 0.5]], "relaxed_in": "r²SCAN", "starting_structure": "a calculated one from the Alexandria database"}, "ground_state": {"method": "r²SCAN", "program": "dft", "energy_above_hull_meV_per_atom": 84, "magnetic_order": "none"}, "notes_on_the_results": {"notes": ["The plasma frequency is 4.02 eV along b, 3.93 along c and 3.54 along a, with a root mean square of 3.84. On their own k-mesh, these sums have 0.26 states per eV and atom at the Fermi level.", "The resistivity times λ is 21.0 × 10⁻¹⁶ Ω m² along b, 21.9 along c and 26.7 along a, with a harmonic mean of 23.0."]}, "run_times": {"this_property": ["r²SCAN single point with band energies (6 atoms, 360 k-points, bands at 103 k-points): 21 s on 4 vCPUs (Intel Xeon).", "r²SCAN single point with band energies, 4 runs (6 atoms, 360 k-points): from 6 s (bands at 320 k-points) to 14 s (bands at 711 k-points) on 16 vCPUs (Intel Xeon), summing to 45 s.", "BoltzTraP2, band interpolation and Boltzmann transport, 3 runs (6 atoms, 3 bands): from 6 s (103 irreducible k-points) to 7 s (711 irreducible k-points) on 4 vCPUs (AMD EPYC), summing to 19 s.", "Together these used 15 vCPU-minutes."]}}